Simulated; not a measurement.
{"formula": "Cu2BeGeTe4", "space_group": "I-4", "property": "surface energy and band edges", "of": {"face": "(0 0 1)", "terminations": ["half a plane of CuGe, with 2 Te at 1.53 Å beneath it as cut", "half a plane of CuGe, with 2 Te at 1.53 Å beneath it as cut"]}, "method": {"name": "r²SCAN+rVV10 on a slab, with HSE06 for the band edges that are marked so", "program": "dft", "known_error": "In our tests on ten faces, ionisation energies were on average 0.4 eV off in HSE06 and 0.8 in r²SCAN, and up to 1.1 and 1.7 too low (MgO), and seven faces' affinities 0.3 and 0.4 eV off on average, and up to 0.9 and 1.2; the surface energy is untested."}, "notes": ["The cut leaves half of one plane on each side, and a face that ends in a whole plane can have very different values.", "The cut breaks 5.7 Cu–Te (2.55 Å) and 5.7 Ge–Te (2.63 Å) bonds per nm², for the two new faces together.", "The slab's two sides end in the same planes, but their atoms may lie differently, so its energy and stress are their means, and any pair of numbers has one for each.", "The slab is bare and stoichiometric. A learned potential (PET-OMat) chose its cut and starting positions, from which r²SCAN+rVV10 relaxed it, with its middle held. A reconstruction may have been missed.", "The remaining notes are on the crystal's structure and ground state.", "r²SCAN+rVV10 puts Cu's and Ag's filled d levels too high, so such a compound's gap is typically 0.6 to 1.1 eV too narrow, and can close.", "With spin–orbit coupling a gap in r²SCAN+rVV10 is usually too narrow, so it needn't be nearer the real one than the gap without."], "caution": "Some of these results are doubtful; see the notes after them.", "values": {"mean_surface_energy_J_per_m2": 0.72, "ionisation_energy_eV": [4.65, 4.67], "electron_affinity_eV": [4.48, 4.49], "ionisation_energy_hse06_eV": [4.8, 4.83], "electron_affinity_hse06_eV": [4.12, 4.15], "mean_tensile_surface_stress_averaged_over_directions_N_per_m": 1.1, "outer_atoms_move_out_from_slab_middle_A": [{"Ge": -0.74, "Cu": -0.75}, {"Ge": -0.46, "Cu": -1.02}]}, "structure": {"cell": {"a": 5.898, "c": 11.605}, "sites": [["Cu", "2a", 0, 0, 0], ["Cu", "2c", 0, 0.5, 0.25], ["Be", "2b", 0, 0, 0.5], ["Ge", "2d", 0, 0.5, 0.75], ["Te", "8g", 0.2371, 0.2484, 0.3821]], "relaxed_in": "r²SCAN+rVV10", "starting_structure": "a calculated one, made by putting other elements into a structure from the Materials Project or the Crystallography Open Database and relaxing it with the learned potential PET-OMat", "slab": {"atoms": 64, "thickness_A": 23.2, "surface_cell": {"a": 5.9, "b": 11.8, "gamma": 90.0}}}, "ground_state": {"method": "r²SCAN+rVV10", "program": "dft", "energy_above_hull_meV_per_atom": 10, "magnetic_order": "none"}, "notes_on_the_results": {"notes": ["Relaxing forms new Cu–Ge bonds of 2.33 Å.", "It moves Cu atoms by up to 1.5 Å, so the values are of a face that has rearranged, and may no longer end as it was cut.", "The values leave out spin–orbit coupling, which takes the crystal's gap from 0.18 to 0.00 eV, and can move both band edges. If it inverts the bands, the real face may have states that cross the gap.", "Another cut of this face gives 0.85 J/m², as the mean of its two sides."]}, "run_times": {"this_property": ["The learned potential PET-OMat, first guess at the structure, which DFT may not use (8 atoms): 9 s on 4 vCPUs (AMD EPYC).", "The learned potential PET-OMat, screening and relaxations of candidate slabs, 5 runs (at most 128 atoms): from 25 s (1 face) to 5.2 min (14 faces) on 16 vCPUs, summing to 9.0 min.", "r²SCAN+rVV10 single point, 39 runs: from 20 s (16 atoms, 90 k-points) to 6.0 min (64 atoms, 50 k-points, cell with vacuum) on 16 vCPUs (AMD EPYC), summing to 78 min.", "r²SCAN+rVV10 single point, 5 runs (8 atoms): from 18 s (144 k-points) to 29 s (160 k-points) on 4 vCPUs (AMD EPYC), summing to 1.9 min.", "r²SCAN+rVV10 relaxation in a fixed cell, 11 runs (cell with vacuum): from 58 s (24 atoms, 16 k-points, 6 steps) to 5.0 min (64 atoms, 28 k-points, 5 steps) on 16 vCPUs (AMD EPYC), summing to 28 min.", "HSE06 single point with band energies (8 atoms, 75 k-points, bands at 2 k-points): 24 s on 16 vCPUs (AMD EPYC).", "HSE06 single point, 3 runs: from 30 s (8 atoms, 75 k-points) to 35 min (32 atoms, 8 k-points, cell with vacuum) on 16 vCPUs (AMD EPYC), summing to 46 min.", "HSE06 single point, 2 runs (48 atoms, cell with vacuum): 37 min (6 k-points) and 59 min (8 k-points) on 32 vCPUs (AMD EPYC).", "r²SCAN+rVV10 single point with band energies, 2 runs (8 atoms, bands at 1 k-point): 9 s (75 k-points) and 12 s (5×5×5 k-mesh) on 4 vCPUs (AMD EPYC).", "r²SCAN+rVV10 single point with band energies (64 atoms, 15 k-points, bands at 22 k-points, cell with vacuum): 4.1 min on 16 vCPUs (AMD EPYC).", "Together these used 95 vCPU-hours.", "These runs were for 9 cuts of its faces together."]}}